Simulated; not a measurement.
{"formula": "ZnSiP2", "space_group": "I-42d", "property": "the electronic and static permittivities, Born charges and optical vibrations at Γ", "method": {"name": "the dielectric response, starting from the crystal as relaxed in RPBE", "program": "our DFT code", "run_in": "RPBE", "as_run": ["Our DFT code calculated the response to a field and the vibrations at Γ by perturbation theory in RPBE, for the relaxed crystal. The k-mesh may be coarse for the vibrations. It wasn't refined further, since a small error in their forces would change the static permittivity by under 4%."], "by_quantity": ["birefringence: RPBE, of the electrons alone, at long wavelengths; in size", "refractive index: RPBE, of the electrons alone, at long wavelengths"], "in_general": "Perturbation theory gives the electronic permittivity and, except in most magnets, the Born charges. Where it can't take the ground state's functional, another stands in. Harmonic vibrations give the ions' part. Against measurements, r²SCAN's electronic permittivity was typically 5% off (HSE06's 2%), at worst 31% high or 66% low, and the top frequency 3%. Across 120 crystals, r²SCAN's static permittivity was typically 4% off below 20, and 21% above. Our DFT code gives the electrons' response and force constants. A repeat uses VASP. Our own scripts take slopes where runs give only forces or Berry phases, impose symmetry and sum rules, find the modes, and apply Gonze and Lee's formulas.", "caveats": ["In our tests r²SCAN's ε∞ was 7% above measurement in GaAs, but 29% in Cu₂O, whose band edge has d states."]}, "notes": ["Our DFT code calculated the response to a field and the vibrations at Γ by perturbation theory in RPBE, for the relaxed crystal. The k-mesh may be coarse for the vibrations. It wasn't refined further, since a small error in their forces would change the static permittivity by under 4%."], "caution": "Some of these results are doubtful; see the notes after them.", "values": {"electronic_permittivity": 10.37, "static_permittivity": 12.4, "refractive_index": 3.221, "birefringence": 0.022, "lowest_optical_vibration_at_Γ_in_cm⁻¹": 102, "highest_vibration_at_Γ_without_the_longitudinal_shift_in_cm⁻¹": 460, "highest_vibration_at_Γ_with_the_longitudinal_shift_in_cm⁻¹": 484}, "structure": {"cell": {"a": 5.468, "c": 10.611}, "sites": [["Zn", "4a", 0, 0, 0], ["Si", "4b", 0, 0, 0.5], ["P", "8d", 0.2691, 0.25, 0.125]], "relaxed_in": "RPBE", "starting_structure": "a calculated one from the Open Quantum Materials Database"}, "notes_on_the_results": {"notes": ["Electronic permittivity ε∞, with the ions held: 10.33 in the plane of a and b and 10.47 along c, with a mean of 10.37. Well below the gap and above the vibrations, the mean gives a refractive index of 3.221, and the birefringence is 0.022, with the higher index for a field along c. In RPBE, whose gaps are usually too narrow, the least direct gap is only 1.49 eV, so the index and the figures that follow from it may be too large. In our tests r²SCAN's ε∞ was 7% above measurement in GaAs, but 29% in Cu₂O, whose band edge has d states.", "Born charges in e, as means over directions: Zn +1.78 (principal values +1.57, +1.89 and +1.89), Si +2.16, P −1.97.", "Static permittivity, with the ions free and the cell held: 12.4 in the plane of a and b and 12.4 along c, with a mean of 12.4. Of the 2.05 that the ions add to the mean, 0.68 comes from the vibration at 460 cm⁻¹ (kinetic energy 57% Si and 43% P), 0.32 from that at 325 cm⁻¹ (82% P and 14% Zn) and 0.30 from that at 459 cm⁻¹ (53% P and 47% Si). The lowest vibration that adds 0.1 or more is at 175 cm⁻¹ (38% Zn, 32% P and 30% Si), and adds 0.29. The polar vibrations' mean frequency, weighted by what each adds and taken over inverse squares, is 300 cm⁻¹. That leaves out those under 175 cm⁻¹, which together add only 0.03.", "Optical vibrations at Γ, without the longitudinal shift, in cm⁻¹: 102* (×2), 125, 139*, 175* (×2), 247* (×2), 303* (×2), 305, 316, 316, 325*, 363, 431* (×2), 436, 459*, 460* (×2). Those marked * are infrared-active. The lowest one's kinetic energy is 76% Zn and 20% P, and the highest one's 57% Si and 43% P. With the field that a long polar wave brings, the highest frequency in any direction is 484 cm⁻¹."], "on_the_method": {"caveats": ["In RPBE, whose gaps are usually too narrow, the least direct gap is only 1.49 eV, so the index and the figures that follow from it may be too large."]}}, "run_times": {"this_calculation": ["Our DFT code, RPBE DFPT Γ-point phonons, permittivity and Born charges with their ground state (8 atoms, 147 k-points, 960-point k-mesh for the field's response in a reduced basis): 69 s on 16 vCPUs (AMD EPYC)."]}}